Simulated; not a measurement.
{"formula": "Ca4Bi2Te", "space_group": "I-42d", "property": "phonon spectrum", "method": {"name": "harmonic phonons by finite displacements in r²SCAN+rVV10", "program": "The DFT code for the forces and phonopy 4.13 for the interpolation, with our own scripts for the force constants and sums", "known_error": "In our tests of r²SCAN on insulators without moments, the highest optical frequency at Γ, without any longitudinal shift, was typically 1.3% from the measured one (91 crystals) and the entropy at 298 K 1.2% (62), with nine in ten within about 6 and 4%, but one soft polar mode was 30% too low."}, "notes": ["The force constants are from frozen waves at 4 distinct wavevectors, on a superlattice that is at least 16 Å across.", "The LO–TO splitting is from Born charges and ε∞ found by perturbation theory with r²SCAN.", "The sums over the modes are given whether or not the crystal survives to each temperature, and leave out anharmonicity and thermal expansion.", "An instability between the calculated wavevectors could be missed, as could a weak one to a uniform strain.", "The Debye temperature is that of a Debye spectrum with the same mean frequency, and can lie far from the usual one, which rests on the sound waves.", "The dispersion's lines are in the reciprocal axes of the conventional cell, and run from Γ up to the wave that doubles the primitive cell. A point with * is interpolated, which is least sure for the lowest branches, and can make a real mode imaginary. At ζ = 0 the longitudinal modes have their shift for that direction.", "Wavevectors q are in the reciprocal axes of the conventional cell.", "The vibrations are calculated without spin–orbit coupling, which can shift them with such heavy atoms.", "The remaining notes are on the crystal's structure and ground state.", "Without spin–orbit coupling, the gap in r²SCAN+rVV10 of a compound of Pb, Bi or Po can be far wider than the real one, as it is in PbTe and Bi₂Te₃.", "With spin–orbit coupling a gap in r²SCAN+rVV10 is usually too narrow, so it needn't be nearer the real one than the gap without."], "structure": {"cell": {"a": 9.551, "c": 9.551}, "sites": [["Ca", "16e", 0.0746, 0.1758, 0.3061], ["Bi", "8d", 0.369, 0.25, 0.125], ["Te", "4a", 0, 0, 0]], "relaxed_in": "r²SCAN+rVV10", "starting_structure": "a guess, made by putting other elements into another crystal's structure, and relaxing or resizing it with learned potentials"}, "values": {"has_imaginary_modes": false, "highest_frequency_cm-1": 215, "optical_frequencies_at_gamma_cm-1": [62, 62, 64, 64, 66, 67, 71, 71, 72, 77, 79, 79, 80, 82, 82, 121, 125, 125, 130, 130, 130, 130, 142, 142, 147, 151, 151, 158, 164, 165, 167, 167, 168, 182, 196, 196, 198, 198, 209], "frequencies_at_zone_boundary_cm-1": {"q = (1/2, 1/2, 0)": [42, 42, 52, 52, 62, 62, 65, 65, 69, 69, 71, 71, 79, 79, 83, 83, 86, 86, 119, 119, 124, 124, 131, 131, 137, 137, 144, 144, 151, 151, 162, 162, 168, 168, 181, 181, 190, 190, 192, 192, 208, 208], "q = (1/2, 0, 1/2)": [43, 45, 50, 54, 63, 63, 66, 66, 69, 70, 72, 75, 76, 76, 80, 82, 83, 88, 117, 123, 127, 128, 129, 129, 134, 136, 141, 143, 144, 151, 160, 165, 172, 173, 178, 180, 185, 188, 193, 195, 210, 212], "q = (0, 0, 1)": [45, 45, 54, 54, 56, 56, 58, 58, 62, 62, 66, 66, 82, 82, 84, 84, 91, 91, 131, 131, 133, 133, 136, 136, 141, 141, 141, 141, 155, 155, 157, 157, 161, 161, 161, 161, 192, 192, 198, 198, 198, 198]}, "dispersion_cm-1": {"(ζ, 0, 0)": {"ζ = 0": [0, 0, 0, 62, 63, 64, 64, 66, 67, 71, 71, 72, 77, 79, 80, 81, 81, 82, 121, 125, 125, 130, 130, 130, 132, 142, 147, 150, 151, 158, 164, 165, 167, 167, 168, 182, 187, 196, 196, 198, 200, 209], "ζ = 1/2*": [31, 34, 52, 55, 59, 60, 62, 66, 66, 69, 69, 74, 75, 80, 81, 82, 82, 89, 117, 125, 126, 128, 132, 134, 135, 141, 144, 146, 149, 154, 161, 166, 168, 169, 172, 175, 179, 191, 193, 196, 205, 212], "ζ = 1": [45, 45, 54, 54, 56, 56, 58, 58, 62, 62, 66, 66, 82, 82, 84, 84, 91, 91, 131, 131, 133, 133, 136, 136, 141, 141, 141, 141, 155, 155, 157, 157, 161, 161, 161, 161, 192, 192, 198, 198, 198, 198]}, "(ζ, ζ, 0)": {"ζ = 0": [0, 0, 0, 62, 63, 64, 64, 66, 67, 71, 71, 72, 77, 79, 80, 81, 81, 82, 121, 125, 125, 130, 130, 130, 132, 142, 147, 150, 151, 158, 164, 165, 167, 167, 168, 182, 187, 196, 196, 198, 200, 209], "ζ = 1/4*": [24, 28, 43, 55, 61, 62, 63, 67, 68, 68, 72, 74, 77, 78, 81, 81, 84, 87, 117, 122, 127, 128, 129, 132, 135, 139, 144, 145, 148, 156, 162, 163, 169, 172, 176, 181, 186, 190, 192, 197, 207, 209], "ζ = 1/2": [42, 42, 52, 52, 62, 62, 65, 65, 69, 69, 71, 71, 79, 79, 83, 83, 86, 86, 119, 119, 124, 124, 131, 131, 137, 137, 144, 144, 151, 151, 162, 162, 168, 168, 181, 181, 190, 190, 192, 192, 208, 208]}, "(0, 0, ζ)": {"ζ = 0": [0, 0, 0, 62, 64, 64, 64, 66, 67, 71, 71, 72, 77, 79, 79, 81, 81, 84, 122, 125, 125, 130, 130, 130, 130, 142, 142, 151, 151, 158, 164, 165, 167, 167, 168, 182, 192, 196, 196, 198, 198, 209], "ζ = 1/2*": [34, 34, 55, 58, 61, 62, 62, 62, 68, 68, 70, 74, 74, 77, 82, 83, 85, 85, 125, 127, 127, 127, 131, 131, 136, 140, 140, 148, 148, 148, 155, 166, 171, 172, 172, 174, 183, 191, 197, 197, 200, 215], "ζ = 1": [45, 45, 54, 54, 56, 56, 58, 58, 62, 62, 66, 66, 82, 82, 84, 84, 91, 91, 131, 131, 133, 133, 136, 136, 141, 141, 141, 141, 155, 155, 157, 157, 161, 161, 161, 161, 192, 192, 198, 198, 198, 198]}}, "density_of_states": {"bin_width_cm-1": 20, "percent_of_modes": [0, 2, 10, 21, 10, 2, 17, 10, 12, 11, 5]}, "mean_frequency_cm-1": 120, "mean_frequency_by_element_cm-1": {"Ca": 151, "Bi": 74, "Te": 84}, "debye_temperature_of_the_mean_frequency_K": 229, "widest_gap_cm-1": 25, "branch_groups": [{"branches": 18, "range_cm-1": [0, 91], "kinetic_energy_percent": {"Bi": 59, "Te": 28, "Ca": 13}}, {"branches": 24, "range_cm-1": [116, 215], "kinetic_energy_percent": {"Ca": 90}}], "zero_point_energy_meV_per_atom": 22.2, "vibrational_free_energy_meV_per_atom": {"50 K": 21, "100 K": 15, "200 K": -11, "298 K": -49, "600 K": -210, "1000 K": -482}, "vibrational_entropy_J_per_K_mol_atoms": {"50 K": 6.6, "100 K": 17.3, "200 K": 32.3, "298 K": 41.7, "600 K": 58.9, "1000 K": 71.6}, "isochoric_heat_capacity_J_per_K_mol_atoms": {"50 K": 11.3, "100 K": 19.2, "200 K": 23.2, "298 K": 24.1, "600 K": 24.7, "1000 K": 24.9}, "isochoric_specific_heat_at_298_K_J_per_g_K": 0.239, "mean_on_site_force_constant_N_per_m": {"Ca": 58, "Bi": 80, "Te": 59}, "rms_displacement_along_one_axis_at_298_K_Å": {"Ca": 0.114, "Bi": 0.099, "Te": 0.107}, "rms_displacement_along_one_axis_at_0_K_Å": {"Ca": 0.056, "Bi": 0.035, "Te": 0.042}, "rms_displacement_by_axis_at_298_K_Å": {"Ca": {"c": 0.116, "perpendicular to c": 0.113}, "Bi": {"c": 0.099, "perpendicular to c": 0.099}, "Te": {"c": 0.116, "perpendicular to c": 0.103}}}, "ground_state": {"method": "r²SCAN+rVV10", "program": "dft", "energy_above_hull_meV_per_atom": 0, "magnetic_order": "none"}, "notes_on_the_results": {"notes": ["The optical frequencies at Γ are without the shift of the longitudinal modes, which takes none above the highest.", "The zone's boundary is listed only where a wave doubles the cell. The softest mode there has 60% of its kinetic energy on Bi, 21% on Ca and 18% on Te, and moves the atoms mostly along c."]}, "run_times": {"this_property": ["r²SCAN+rVV10 single point (14 atoms, 4×4×4 k-mesh): 25 s on 4 vCPUs (AMD EPYC).", "r²SCAN+rVV10 single point, 52 runs: from 14 s (14 atoms, 4×4×4 k-mesh) to 50 s (28 atoms, 32 k-points) on 16 vCPUs (AMD EPYC), summing to 28 min.", "r²SCAN DFPT permittivity and Born charges with their ground state (14 atoms, 32 k-points, further k-points of its own for the field's response): 18 s on 16 vCPUs (AMD EPYC).", "phonopy, phonon spectrum and thermal properties from given force constants (14 atoms): 2 s on 4 vCPUs (AMD EPYC).", "phonopy, phonon density of states from given force constants (14 atoms): 2 s on 4 vCPUs (AMD EPYC).", "phonopy, phonon dispersion from given force constants (14 atoms): 2 s on 4 vCPUs (AMD EPYC).", "Together these used 7.7 vCPU-hours."]}}